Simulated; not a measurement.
{"formula": "Cd2TeS", "space_group": "I-42d", "property": "lattice thermal conductivity", "of": {"temperature_K": 300}, "method": {"name": "the phonons' Boltzmann equation with three-phonon, four-phonon and isotope scattering, and wave-like tunnelling between branches, on forces from r²SCAN+rVV10", "program": "The DFT code, phono3py 4.13 and FourPhonon 1.3, with our own scripts for the force constants", "known_error": "In our test of r²SCAN near 300 K on 44 crystals that are bonded in three dimensions, it lay typically 13% above single crystals' measured values and 50% above polycrystals', and one in ten was off by a factor of 2."}, "notes": ["Te and S are ordered here on sites with like surroundings, over which a real sample may mix them at random. The conductivity is the ordered model's. Scattering by disorder is left out, so the disordered alloy's may be several times lower, above all where it mixes unlike masses.", "The conductivity is a mean over directions, for the perfect lattice as it is at 0 K, whether or not that survives to this temperature.", "The force constants were fitted to the forces in 140 randomly displaced supercells, with Born charges found by perturbation theory with r²SCAN.", "The strongest bonds set the cubic forces' share, which says little of a loosely held atom.", "The carriers' medians are weighted by the heat that each mode carries, and that of the free path needn't be the product of the other two. These medians follow whichever modes still carry the heat, so more scattering can raise them.", "Branches are counted from the lowest at each wavevector.", "The phonons' mesh has 1,210 wavevectors, and a listed mode's share of the heat is that of all its equivalent wavevectors together. The modes nearest Γ also stand for the longer waves that the mesh misses, so their shares, and those of the lowest frequencies, depend on the mesh. The four-phonon rates are sampled at random, so the lifetime and share of a mode that is scattered mostly that way can be far off.", "Tunnelling between branches is in the conductivity, and is left out of the shares of the heat and of the medians.", "The grains' walls are taken to scatter every phonon. The values by axis within one grain have the bulk crystal's tunnelling.", "Wavevectors q are in the reciprocal axes of the conventional cell.", "The values leave out spin–orbit coupling.", "The remaining notes are on the crystal's structure and ground state.", "Without spin–orbit coupling, a narrow gap in r²SCAN+rVV10 of a compound of Sb, Te, Hg or Tl can be too wide as well as too narrow.", "With spin–orbit coupling a gap in r²SCAN+rVV10 is usually too narrow, so it needn't be nearer the real one than the gap without."], "caution": "The crystal's structure or ground state is in some doubt; see the notes after the results.", "structure": {"cell": {"a": 6.185, "c": 12.311}, "sites": [["Cd", "8d", 0.2867, 0.25, 0.125], ["Te", "4a", 0, 0, 0], ["S", "4b", 0, 0, 0.5]], "relaxed_in": "r²SCAN+rVV10", "starting_structure": "a calculated one from the Alexandria database"}, "values": {"conductivity_W_per_m_K": 3.8, "conductivity_by_axis_W_per_m_K": {"a": 3.8, "b": 3.8, "c": 3.7}, "isotopically_pure_conductivity_W_per_m_K": 3.8, "conductivity_in_100_nm_grains_W_per_m_K": 1.8, "conductivity_by_axis_within_one_100_nm_grain_W_per_m_K": {"a": 1.9, "b": 1.9, "c": 1.7}, "frequency_below_which_heat_is_carried_in_100_nm_grains_cm-1": {"50%": 33, "90%": 92}, "percent_of_heat_by_the_lowest_three_branches_in_100_nm_grains": 57, "lattice_thermal_diffusivity_mm2_per_s": 2.8, "isochoric_heat_capacity_MJ_per_m3_K": 1.34, "heat_carriers": {"median_free_path_nm": 150, "median_speed_km_per_s": 1.8, "median_lifetime_ps": 83, "percent_of_heat_capacity_that_carries_half_the_heat": 0.54}, "frequency_below_which_heat_is_carried_cm-1": {"50%": 24, "90%": 67}, "percent_of_heat_by_frequency_cm-1": {"0 to 10": 9, "10 to 20": 32, "20 to 30": 28, "30 to 40": 9, "40 to 50": 5, "50 to 60": 4, "60 to 70": 3, "70 to 80": 2, "80 to 90": 2, "90 to 100": 1, "over 100": 4}, "percent_of_heat_by_branch": {"1": 28, "2": 28, "3": 23, "4": 1, "5": 2, "6": 4, "7 to 24": 14}, "modes_that_carry_the_most_heat": [{"branch": 3, "at": "q = (1/11, 0, 0)", "equivalent_wavevectors": 4, "frequency_cm-1": 17, "speed_km_per_s": 3.4, "lifetime_ps": 200, "percent_of_heat": 6.4}, {"branch": 3, "at": "q = (1/11, 0, 1/5)", "equivalent_wavevectors": 8, "frequency_cm-1": 27, "speed_km_per_s": 3.4, "lifetime_ps": 88, "percent_of_heat": 5.3}, {"branch": 2, "at": "q = (1/11, 0, 0)", "equivalent_wavevectors": 4, "frequency_cm-1": 10, "speed_km_per_s": 1.9, "lifetime_ps": 430, "percent_of_heat": 4.1}, {"branch": 3, "at": "q = (1/11, 1/11, 0)", "equivalent_wavevectors": 4, "frequency_cm-1": 25, "speed_km_per_s": 3.5, "lifetime_ps": 130, "percent_of_heat": 3.8}, {"branch": 1, "at": "q = (1/11, 0, 0)", "equivalent_wavevectors": 4, "frequency_cm-1": 9, "speed_km_per_s": 1.8, "lifetime_ps": 370, "percent_of_heat": 3.2}, {"branch": 3, "at": "q = (0, 0, 1/5)", "equivalent_wavevectors": 2, "frequency_cm-1": 18, "speed_km_per_s": 3.3, "lifetime_ps": 180, "percent_of_heat": 3.2}, {"branch": 2, "at": "q = (1/11, 0, 1/5)", "equivalent_wavevectors": 8, "frequency_cm-1": 16, "speed_km_per_s": 2.0, "lifetime_ps": 120, "percent_of_heat": 2.4}, {"branch": 2, "at": "q = (0, 0, 1/5)", "equivalent_wavevectors": 2, "frequency_cm-1": 10, "speed_km_per_s": 1.9, "lifetime_ps": 390, "percent_of_heat": 2.2}], "heat_capacity_weighted_anharmonic_linewidth_percent_of_frequency": 1.9, "cubic_forces_at_classical_thermal_displacements_percent_of_harmonic": 24, "four_phonon_percent_of_heat_carrying_phonons_scattering": 26, "tunnelling_percent_of_conductivity": 3}, "ground_state": {"method": "r²SCAN+rVV10", "program": "dft", "energy_above_hull_meV_per_atom": 19, "magnetic_order": "none"}, "notes_on_the_results": {"notes": ["The conductivity would be 43% higher without four-phonon scattering, and 1% lower in the relaxation-time approximation.", "Our own correction for the longest sound waves, which phono3py's mesh samples poorly, gives 15% of the conductivity.", "Tunnelling isn't calculated again for the mean values without four-phonon scattering, with one isotope of each element and in grains, but is held at 0.10 W/(m K).", "By the fitted force constants, the lowest optical mode at Γ is 39 cm⁻¹, moving the atoms mostly perpendicular to c, with 68% of its kinetic energy on Cd and 30% on Te; and the lowest mode of the waves that double the cell, at q = (1/2, 1/2, 0), is 30 cm⁻¹, with 59% of its kinetic energy on Cd and 37% on Te. Under 40 cm⁻¹ the fit can be off by tens of cm⁻¹, and can hide a weak instability.", "A separate calculation of its harmonic spectrum, by frozen waves, found no imaginary mode at its own wavevectors.", "The remaining notes are on the crystal's structure and ground state.", "Learned potentials relaxed some other structures of this formula and put them higher, and DFT didn't calculate them, so one may still be lower."]}, "run_times": {"this_property": ["Drawing of randomly displaced supercells: 1 s on 4 vCPUs (Intel Xeon).", "r²SCAN+rVV10 single point, 128 runs: from 8 s (32 atoms, 9 k-points) to 59 s (40 atoms, 9 k-points) on 16 vCPUs, summing to 33 min.", "r²SCAN+rVV10 single point, 16 runs (24 atoms, 9 k-points): 23 to 44 s each on 4 vCPUs (AMD EPYC), summing to 8.3 min.", "r²SCAN DFPT permittivity and Born charges with their ground state (8 atoms, 5×5×5 k-mesh, 7×7×7 k-mesh for the density and further k-points of its own for the field's response): 42 s on 16 vCPUs (AMD EPYC).", "phono3py and FourPhonon, phonon Boltzmann transport with three-phonon scattering and randomly sampled four-phonon processes, after a fit of force constants to given forces (8 atoms, 1,210 three-phonon q-points): 2.5 min on 16 vCPUs (Intel Xeon).", "Together these used 10 vCPU-hours."]}}